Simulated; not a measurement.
{"series": "On BaF₂(111), one Ba atom takes one I after another", "what_changes": "their number", "about": "These values are gathered from the members' own records, and the series may have further members that aren't given here. A pair of members is compared in the methods that have both. The methods disagree on it if two put it in opposite orders, each by more than any stated margin, and it's otherwise too close to tell if one is within that margin. Signs are counted likewise. A percentage is null where the mean size is within the margin. Agreement between methods doesn't show that they're right.", "quantities": [{"quantity": "the energy to take up the last ligand from its acid, in eV", "methods_and_checks": ["A model of a step in thermal atomic layer etching. Materials and reagents are varied systematically, so this pair needn't be a known or workable etch. Each value is the energy of its equation's right side less the left, so a large positive one is a very unfavourable step. What isn't in square brackets is a gas. Each gas is the one written molecule, though some would condense or form dimers, as those of Al and Ga do strongly. Plane-wave PAW DFT, with no zero-point terms. Learned potentials proposed the structures, r²SCAN+rVV10 converged them, and any other method is a single point on those. RPBE has no dispersion term, so can put a state that dispersion binds, as it does a large adsorbed molecule, far too high. This sort missed our check against the temperatures at which chlorosilanes and TiCl₄ begin to etch fluoride powders, which tests only an order. Over 17 cases, the energy of an atom's whole removal from one flat face in r²SCAN+rVV10 put 28 of 38 like pairs (74%) in the measured order, where the mark was 75% and chance gives 50%. Those cases rest on seven slabs, and no other ligand or sort of surface was tested. With two or more ligands on the atom, one search alone can miss a far lower form. "], "members": [{"member": "1", "note": "[surface] + HI → [Ba with 1 I] + HF.", "r²SCAN+rVV10": -0.38, "HSE06-D3(BJ)": -0.64, "rev-vdW-DF2": -0.24, "RPBE": -0.11, "ωB97M-V": -0.42}, {"member": "2", "note": "[Ba with 1 I] + HI → [Ba with 2 I] + HF.", "r²SCAN+rVV10": -0.18, "HSE06-D3(BJ)": -0.46, "rev-vdW-DF2": -0.06, "RPBE": 0.09, "ωB97M-V": -0.24}], "agreement": {"margin": 0.03, "all methods but RPBE": {"on_each_member's_sign": {"agree": 2, "disagree": 0}, "on_each_pair's_order": {"agree": 1, "disagree": 0}}, "all methods": {"on_each_member's_sign": {"agree": 1, "disagree": 1}, "on_each_pair's_order": {"agree": 1, "disagree": 0}}, "HSE06-D3(BJ) against r²SCAN+rVV10": {"on_each_member's_sign": {"agree": 2, "disagree": 0}, "on_each_pair's_order": {"agree": 1, "disagree": 0}, "mean_difference": -0.27, "mean_absolute_difference_as_percent_of_the_mean_size": 96.4, "mean_absolute_difference_in_changes_between_members_as_percent_of_their_mean_size": 10.0}, "rev-vdW-DF2 against r²SCAN+rVV10": {"on_each_member's_sign": {"agree": 2, "disagree": 0}, "on_each_pair's_order": {"agree": 1, "disagree": 0}, "mean_difference": 0.13, "mean_absolute_difference_as_percent_of_the_mean_size": 46.4, "mean_absolute_difference_in_changes_between_members_as_percent_of_their_mean_size": 10.0}, "ωB97M-V against r²SCAN+rVV10": {"on_each_member's_sign": {"agree": 2, "disagree": 0}, "on_each_pair's_order": {"agree": 1, "disagree": 0}, "mean_difference": -0.05, "mean_absolute_difference_as_percent_of_the_mean_size": 17.9, "mean_absolute_difference_in_changes_between_members_as_percent_of_their_mean_size": 10.0}, "RPBE against r²SCAN+rVV10": {"on_each_member's_sign": {"agree": 1, "disagree": 1}, "on_each_pair's_order": {"agree": 1, "disagree": 0}, "mean_difference": 0.27, "mean_absolute_difference_as_percent_of_the_mean_size": 96.4, "mean_absolute_difference_in_changes_between_members_as_percent_of_their_mean_size": 0.0}}}, {"quantity": "the energy for the atom to leave with its ligands, in eV", "methods_and_checks": ["A model of a step in thermal atomic layer etching. Materials and reagents are varied systematically, so this pair needn't be a known or workable etch. Each value is the energy of its equation's right side less the left, so a large positive one is a very unfavourable step. What isn't in square brackets is a gas. Each gas is the one written molecule, though some would condense or form dimers, as those of Al and Ga do strongly. Plane-wave PAW DFT, with no zero-point terms. Learned potentials proposed the structures, r²SCAN+rVV10 converged them, and any other method is a single point on those. RPBE has no dispersion term, so can put a state that dispersion binds, as it does a large adsorbed molecule, far too high. This sort missed our check against the temperatures at which chlorosilanes and TiCl₄ begin to etch fluoride powders, which tests only an order. Over 17 cases, the energy of an atom's whole removal from one flat face in r²SCAN+rVV10 put 28 of 38 like pairs (74%) in the measured order, where the mark was 75% and chance gives 50%. Those cases rest on seven slabs, and no other ligand or sort of surface was tested. With two or more ligands on the atom, one search alone can miss a far lower form. "], "members": [{"member": "1", "note": "[Ba with 1 I] → [vacancy] + BaFI.", "r²SCAN+rVV10": 5.92, "HSE06-D3(BJ)": 5.97, "rev-vdW-DF2": 5.44, "RPBE": 4.06, "ωB97M-V": 6.12}, {"member": "2", "note": "[Ba with 2 I] → [vacancy] + BaI₂.", "r²SCAN+rVV10": 5.84, "HSE06-D3(BJ)": 6.07, "rev-vdW-DF2": 5.38, "RPBE": 3.81, "ωB97M-V": 6.07}], "agreement": {"margin": 0.03, "all methods but RPBE": {"on_each_member's_sign": {"agree": 2, "disagree": 0}, "on_each_pair's_order": {"agree": 0, "disagree": 1}}, "all methods": {"on_each_member's_sign": {"agree": 2, "disagree": 0}, "on_each_pair's_order": {"agree": 0, "disagree": 1}}, "HSE06-D3(BJ) against r²SCAN+rVV10": {"on_each_member's_sign": {"agree": 2, "disagree": 0}, "on_each_pair's_order": {"agree": 0, "disagree": 1}, "mean_difference": 0.14, "mean_absolute_difference_as_percent_of_the_mean_size": 2.4, "mean_absolute_difference_in_changes_between_members_as_percent_of_their_mean_size": 225.0}, "rev-vdW-DF2 against r²SCAN+rVV10": {"on_each_member's_sign": {"agree": 2, "disagree": 0}, "on_each_pair's_order": {"agree": 1, "disagree": 0}, "mean_difference": -0.47, "mean_absolute_difference_as_percent_of_the_mean_size": 8.0, "mean_absolute_difference_in_changes_between_members_as_percent_of_their_mean_size": 25.0}, "ωB97M-V against r²SCAN+rVV10": {"on_each_member's_sign": {"agree": 2, "disagree": 0}, "on_each_pair's_order": {"agree": 1, "disagree": 0}, "mean_difference": 0.215, "mean_absolute_difference_as_percent_of_the_mean_size": 3.7, "mean_absolute_difference_in_changes_between_members_as_percent_of_their_mean_size": 37.5}, "RPBE against r²SCAN+rVV10": {"on_each_member's_sign": {"agree": 2, "disagree": 0}, "on_each_pair's_order": {"agree": 1, "disagree": 0}, "mean_difference": -1.95, "mean_absolute_difference_as_percent_of_the_mean_size": 33.1, "mean_absolute_difference_in_changes_between_members_as_percent_of_their_mean_size": 212.5}}}, {"quantity": "the energy of the whole removal from this site, in eV", "methods_and_checks": ["A model of a step in thermal atomic layer etching. Materials and reagents are varied systematically, so this pair needn't be a known or workable etch. Each value is the energy of its equation's right side less the left, so a large positive one is a very unfavourable step. What isn't in square brackets is a gas. Each gas is the one written molecule, though some would condense or form dimers, as those of Al and Ga do strongly. Plane-wave PAW DFT, with no zero-point terms. Learned potentials proposed the structures, r²SCAN+rVV10 converged them, and any other method is a single point on those. RPBE has no dispersion term, so can put a state that dispersion binds, as it does a large adsorbed molecule, far too high. This sort missed our check against the temperatures at which chlorosilanes and TiCl₄ begin to etch fluoride powders, which tests only an order. Over 17 cases, the energy of an atom's whole removal from one flat face in r²SCAN+rVV10 put 28 of 38 like pairs (74%) in the measured order, where the mark was 75% and chance gives 50%. Those cases rest on seven slabs, and no other ligand or sort of surface was tested. With two or more ligands on the atom, one search alone can miss a far lower form. "], "members": [{"member": "1", "note": "[surface] + HI → [vacancy] + BaFI + HF.", "r²SCAN+rVV10": 5.54, "HSE06-D3(BJ)": 5.33, "rev-vdW-DF2": 5.2, "RPBE": 3.95, "ωB97M-V": 5.7}, {"member": "2", "note": "[surface] + 2 HI → [vacancy] + BaI₂ + 2 HF.", "r²SCAN+rVV10": 5.28, "HSE06-D3(BJ)": 4.96, "rev-vdW-DF2": 5.08, "RPBE": 3.79, "ωB97M-V": 5.41}], "agreement": {"margin": 0.03, "all methods but RPBE": {"on_each_member's_sign": {"agree": 2, "disagree": 0}, "on_each_pair's_order": {"agree": 1, "disagree": 0}}, "all methods": {"on_each_member's_sign": {"agree": 2, "disagree": 0}, "on_each_pair's_order": {"agree": 1, "disagree": 0}}, "HSE06-D3(BJ) against r²SCAN+rVV10": {"on_each_member's_sign": {"agree": 2, "disagree": 0}, "on_each_pair's_order": {"agree": 1, "disagree": 0}, "mean_difference": -0.265, "mean_absolute_difference_as_percent_of_the_mean_size": 4.9, "mean_absolute_difference_in_changes_between_members_as_percent_of_their_mean_size": 42.3}, "rev-vdW-DF2 against r²SCAN+rVV10": {"on_each_member's_sign": {"agree": 2, "disagree": 0}, "on_each_pair's_order": {"agree": 1, "disagree": 0}, "mean_difference": -0.27, "mean_absolute_difference_as_percent_of_the_mean_size": 5.0, "mean_absolute_difference_in_changes_between_members_as_percent_of_their_mean_size": 53.8}, "ωB97M-V against r²SCAN+rVV10": {"on_each_member's_sign": {"agree": 2, "disagree": 0}, "on_each_pair's_order": {"agree": 1, "disagree": 0}, "mean_difference": 0.145, "mean_absolute_difference_as_percent_of_the_mean_size": 2.7, "mean_absolute_difference_in_changes_between_members_as_percent_of_their_mean_size": 11.5}, "RPBE against r²SCAN+rVV10": {"on_each_member's_sign": {"agree": 2, "disagree": 0}, "on_each_pair's_order": {"agree": 1, "disagree": 0}, "mean_difference": -1.54, "mean_absolute_difference_as_percent_of_the_mean_size": 28.5, "mean_absolute_difference_in_changes_between_members_as_percent_of_their_mean_size": 38.5}}}, {"quantity": "the energy of the whole removal from the bulk crystal, in eV", "methods_and_checks": ["A model of a step in thermal atomic layer etching. Materials and reagents are varied systematically, so this pair needn't be a known or workable etch. Each value is the energy of its equation's right side less the left, so a large positive one is a very unfavourable step. What isn't in square brackets is a gas. Each gas is the one written molecule, though some would condense or form dimers, as those of Al and Ga do strongly. Plane-wave PAW DFT, with no zero-point terms. Learned potentials proposed the structures, r²SCAN+rVV10 converged them, and any other method is a single point on those. RPBE has no dispersion term, so can put a state that dispersion binds, as it does a large adsorbed molecule, far too high. This sort missed our check against the temperatures at which chlorosilanes and TiCl₄ begin to etch fluoride powders, which tests only an order. Over 17 cases, the energy of an atom's whole removal from one flat face in r²SCAN+rVV10 put 28 of 38 like pairs (74%) in the measured order, where the mark was 75% and chance gives 50%. Those cases rest on seven slabs, and no other ligand or sort of surface was tested. With two or more ligands on the atom, one search alone can miss a far lower form. "], "members": [{"member": "1", "note": "[Ba's share of the crystal] + HI → BaFI + HF.", "r²SCAN+rVV10": 3.6, "HSE06-D3(BJ)": 3.48, "rev-vdW-DF2": 3.39, "RPBE": 2.44, "ωB97M-V": 3.65}, {"member": "2", "note": "[Ba's share of the crystal] + 2 HI → BaI₂ + 2 HF.", "r²SCAN+rVV10": 3.33, "HSE06-D3(BJ)": 3.11, "rev-vdW-DF2": 3.27, "RPBE": 2.28, "ωB97M-V": 3.36}], "agreement": {"margin": 0.03, "all methods but RPBE": {"on_each_member's_sign": {"agree": 2, "disagree": 0}, "on_each_pair's_order": {"agree": 1, "disagree": 0}}, "all methods": {"on_each_member's_sign": {"agree": 2, "disagree": 0}, "on_each_pair's_order": {"agree": 1, "disagree": 0}}, "HSE06-D3(BJ) against r²SCAN+rVV10": {"on_each_member's_sign": {"agree": 2, "disagree": 0}, "on_each_pair's_order": {"agree": 1, "disagree": 0}, "mean_difference": -0.17, "mean_absolute_difference_as_percent_of_the_mean_size": 4.9, "mean_absolute_difference_in_changes_between_members_as_percent_of_their_mean_size": 37.0}, "rev-vdW-DF2 against r²SCAN+rVV10": {"on_each_member's_sign": {"agree": 2, "disagree": 0}, "on_each_pair's_order": {"agree": 1, "disagree": 0}, "mean_difference": -0.135, "mean_absolute_difference_as_percent_of_the_mean_size": 3.9, "mean_absolute_difference_in_changes_between_members_as_percent_of_their_mean_size": 55.6}, "ωB97M-V against r²SCAN+rVV10": {"on_each_member's_sign": {"agree": 2, "disagree": 0}, "on_each_pair's_order": {"agree": 1, "disagree": 0}, "mean_difference": 0.04, "mean_absolute_difference_as_percent_of_the_mean_size": 1.2, "mean_absolute_difference_in_changes_between_members_as_percent_of_their_mean_size": 7.4}, "RPBE against r²SCAN+rVV10": {"on_each_member's_sign": {"agree": 2, "disagree": 0}, "on_each_pair's_order": {"agree": 1, "disagree": 0}, "mean_difference": -1.11, "mean_absolute_difference_as_percent_of_the_mean_size": 31.9, "mean_absolute_difference_in_changes_between_members_as_percent_of_their_mean_size": 40.7}}}, {"quantity": "the energy to take up the last ligand from another reagent, in eV", "methods_and_checks": ["A model of a step in thermal atomic layer etching. Materials and reagents are varied systematically, so this pair needn't be a known or workable etch. Each value is the energy of its equation's right side less the left, so a large positive one is a very unfavourable step. What isn't in square brackets is a gas. Each gas is the one written molecule, though some would condense or form dimers, as those of Al and Ga do strongly. Plane-wave PAW DFT, with no zero-point terms. Learned potentials proposed the structures, r²SCAN+rVV10 converged them, and any other method is a single point on those. RPBE has no dispersion term, so can put a state that dispersion binds, as it does a large adsorbed molecule, far too high. This sort missed our check against the temperatures at which chlorosilanes and TiCl₄ begin to etch fluoride powders, which tests only an order. Over 17 cases, the energy of an atom's whole removal from one flat face in r²SCAN+rVV10 put 28 of 38 like pairs (74%) in the measured order, where the mark was 75% and chance gives 50%. Those cases rest on seven slabs, and no other ligand or sort of surface was tested. With two or more ligands on the atom, one search alone can miss a far lower form. "], "members": [{"member": "1", "note": "[surface] + SiI₄ → [Ba with 1 I] + SiFI₃.", "r²SCAN+rVV10": -0.95, "HSE06-D3(BJ)": -1.02, "rev-vdW-DF2": -0.74, "RPBE": -0.59, "ωB97M-V": -1.0}, {"member": "2", "note": "[Ba with 1 I] + SiI₄ → [Ba with 2 I] + SiFI₃.", "r²SCAN+rVV10": -0.75, "HSE06-D3(BJ)": -0.83, "rev-vdW-DF2": -0.56, "RPBE": -0.4, "ωB97M-V": -0.81}], "agreement": {"margin": 0.03, "all methods but RPBE": {"on_each_member's_sign": {"agree": 2, "disagree": 0}, "on_each_pair's_order": {"agree": 1, "disagree": 0}}, "all methods": {"on_each_member's_sign": {"agree": 2, "disagree": 0}, "on_each_pair's_order": {"agree": 1, "disagree": 0}}, "HSE06-D3(BJ) against r²SCAN+rVV10": {"on_each_member's_sign": {"agree": 2, "disagree": 0}, "on_each_pair's_order": {"agree": 1, "disagree": 0}, "mean_difference": -0.075, "mean_absolute_difference_as_percent_of_the_mean_size": 8.8, "mean_absolute_difference_in_changes_between_members_as_percent_of_their_mean_size": 5.0}, "rev-vdW-DF2 against r²SCAN+rVV10": {"on_each_member's_sign": {"agree": 2, "disagree": 0}, "on_each_pair's_order": {"agree": 1, "disagree": 0}, "mean_difference": 0.2, "mean_absolute_difference_as_percent_of_the_mean_size": 23.5, "mean_absolute_difference_in_changes_between_members_as_percent_of_their_mean_size": 10.0}, "ωB97M-V against r²SCAN+rVV10": {"on_each_member's_sign": {"agree": 2, "disagree": 0}, "on_each_pair's_order": {"agree": 1, "disagree": 0}, "mean_difference": -0.055, "mean_absolute_difference_as_percent_of_the_mean_size": 6.5, "mean_absolute_difference_in_changes_between_members_as_percent_of_their_mean_size": 5.0}, "RPBE against r²SCAN+rVV10": {"on_each_member's_sign": {"agree": 2, "disagree": 0}, "on_each_pair's_order": {"agree": 1, "disagree": 0}, "mean_difference": 0.355, "mean_absolute_difference_as_percent_of_the_mean_size": 41.8, "mean_absolute_difference_in_changes_between_members_as_percent_of_their_mean_size": 5.0}}}, {"quantity": "the energy of the whole removal from this site by that reagent, in eV", "methods_and_checks": ["A model of a step in thermal atomic layer etching. Materials and reagents are varied systematically, so this pair needn't be a known or workable etch. Each value is the energy of its equation's right side less the left, so a large positive one is a very unfavourable step. What isn't in square brackets is a gas. Each gas is the one written molecule, though some would condense or form dimers, as those of Al and Ga do strongly. Plane-wave PAW DFT, with no zero-point terms. Learned potentials proposed the structures, r²SCAN+rVV10 converged them, and any other method is a single point on those. RPBE has no dispersion term, so can put a state that dispersion binds, as it does a large adsorbed molecule, far too high. This sort missed our check against the temperatures at which chlorosilanes and TiCl₄ begin to etch fluoride powders, which tests only an order. Over 17 cases, the energy of an atom's whole removal from one flat face in r²SCAN+rVV10 put 28 of 38 like pairs (74%) in the measured order, where the mark was 75% and chance gives 50%. Those cases rest on seven slabs, and no other ligand or sort of surface was tested. With two or more ligands on the atom, one search alone can miss a far lower form. "], "members": [{"member": "1", "note": "[surface] + SiI₄ → [vacancy] + BaFI + SiFI₃.", "r²SCAN+rVV10": 4.97, "HSE06-D3(BJ)": 4.96, "rev-vdW-DF2": 4.7, "RPBE": 3.47, "ωB97M-V": 5.12}, {"member": "2", "note": "[surface] + 2 SiI₄ → [vacancy] + BaI₂ + 2 SiFI₃.", "r²SCAN+rVV10": 4.13, "HSE06-D3(BJ)": 4.21, "rev-vdW-DF2": 4.08, "RPBE": 2.83, "ωB97M-V": 4.26}], "agreement": {"margin": 0.03, "all methods but RPBE": {"on_each_member's_sign": {"agree": 2, "disagree": 0}, "on_each_pair's_order": {"agree": 1, "disagree": 0}}, "all methods": {"on_each_member's_sign": {"agree": 2, "disagree": 0}, "on_each_pair's_order": {"agree": 1, "disagree": 0}}, "HSE06-D3(BJ) against r²SCAN+rVV10": {"on_each_member's_sign": {"agree": 2, "disagree": 0}, "on_each_pair's_order": {"agree": 1, "disagree": 0}, "mean_difference": 0.035, "mean_absolute_difference_as_percent_of_the_mean_size": 1.0, "mean_absolute_difference_in_changes_between_members_as_percent_of_their_mean_size": 10.7}, "rev-vdW-DF2 against r²SCAN+rVV10": {"on_each_member's_sign": {"agree": 2, "disagree": 0}, "on_each_pair's_order": {"agree": 1, "disagree": 0}, "mean_difference": -0.16, "mean_absolute_difference_as_percent_of_the_mean_size": 3.5, "mean_absolute_difference_in_changes_between_members_as_percent_of_their_mean_size": 26.2}, "ωB97M-V against r²SCAN+rVV10": {"on_each_member's_sign": {"agree": 2, "disagree": 0}, "on_each_pair's_order": {"agree": 1, "disagree": 0}, "mean_difference": 0.14, "mean_absolute_difference_as_percent_of_the_mean_size": 3.1, "mean_absolute_difference_in_changes_between_members_as_percent_of_their_mean_size": 2.4}, "RPBE against r²SCAN+rVV10": {"on_each_member's_sign": {"agree": 2, "disagree": 0}, "on_each_pair's_order": {"agree": 1, "disagree": 0}, "mean_difference": -1.4, "mean_absolute_difference_as_percent_of_the_mean_size": 30.8, "mean_absolute_difference_in_changes_between_members_as_percent_of_their_mean_size": 23.8}}}]}